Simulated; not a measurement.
{"fragment": "CH3N(C)CH2CNCH2", "formula": "C5H7N2", "face": "Ni(111)", "about": "Part of a network of reactions for the thermal atomic layer deposition of Ni on itself. The slab was cut from the crystal at rev-vdW-DF2's lattice (a = 3.497 Å), and is 6.1 Å thick, with its lowest 50% of atoms held. It's a magnet in rev-vdW-DF2, with up to 0.7 μB on an atom, and the learned potentials that proposed its structures take no spin. In rev-vdW-DF2's tests of this slab with Cl, CO and an adatom, a finer k-mesh than the energies' moved an energy of adsorption by up to 0.01 eV (0.8%), a wider cell (where the site was the same) by 0.007 eV (0.4%), and more held layers by 0.01 eV (0.6%), where the percentages are of those energies' mean size. r²SCAN+rVV10 makes the clean slab a stronger magnet than rev-vdW-DF2 does (0.81 μB an atom against 0.65), and can stand apart on it: counted from CH₄ and H₂, it puts a C atom 0.48 eV higher, against at most 0.13 on the pure metals without spin.", "method": "Plane-wave PAW DFT. rev-vdW-DF2 made the structures and vibrations, from starts that learned potentials proposed, and r²SCAN+rVV10, optB88-vdW and RPBE are single points on those structures. optB88-vdW is close kin to rev-vdW-DF2, so their agreement shows little, and RPBE has no dispersion, so it binds large fragments too weakly. A star marks what is adsorbed. Each fragment is alone in its cell on a clean face, where a film that grows is crowded and rough. Energies are electronic, with no zero-point energy unless they say so. The slab is Ni64, with its lowest 32 atoms held, in a cell of 0.85 nm² by 22.5 Å, with a dipole correction. Its k-mesh is 2×2 shifted for structures and 3×3 shifted for energies, which are extrapolated from a Gaussian smearing of 0.2 eV. Each energy had a search for lower electronic states. rev-vdW-DF2's also tested for a magnet, and the other methods have spin only where it found one. Free molecules and solids were relaxed in rev-vdW-DF2 too, in cells and meshes of their own, and each method has one cutoff for them and the slab. Atoms count as bonded within 1.22 times the sum of their covalent radii plus 0.1 Å, and hollows of different stacking aren't told apart. Wavenumbers are with the slab held still, so by the reduced mass the stretch of a bond to one of its atoms is too low, by up to about half where that atom is much the lighter.", "search": "The learned potential PET-MAD relaxed 112 starts, which were made by docking it at random sites. It then tried 96 changes to the lowest. Another learned potential relaxed 144 more starts. DFT relaxed 5 of the proposed structures.", "known_errors": ["Against 9 binding energies of H, O and small molecules on Ru, Rh and Ir, derived from measurements, the mean absolute error was 0.33 eV (29% of the mean size) in rev-vdW-DF2, 0.49 (43%) in r²SCAN+rVV10, 0.33 (29%) in optB88-vdW and 0.29 (25%) in RPBE. In rev-vdW-DF2, all of them were too strong. RPBE's error is mostly that of NH₃ and two alkanes, which it binds too weakly or not at all. In rev-vdW-DF2, 7 differences between them of over 0.2 eV (0.61 on average) were 25% off, and 100% had the right sign. So rev-vdW-DF2 missed our pass mark (0.2 eV and 25%, with differences under 50% off and 85% right in sign). Trends between faces are barely tested. No measured case had a halogen, a precursor or a large ligand, or was on Mo or a compound.", "A random 75 early fragments were searched again, about three times as hard and from another seed. In rev-vdW-DF2 that found a state over 0.1 eV lower (3% of a mean formation energy) in 6 of them, by at most 0.8 eV. The larger ones among them had had about 50 to 65 starts on PET-MAD, where later ones have 112."], "first_starts_that_became_something_else_on_PET-MAD": {"cyclo[CCH2N(CH3)CN(CH2)]*": 5, "cyclo[C(NCH2)CH2N(CH3)C]*": 5, "CH2CNCH2* + CH3NC*": 5, "cyclo[CCH2N(CH3)CCH2N]*": 1}, "formation_energy_eV": {"reaction": "5 CH4(g) + 2 NH3(g) → CH3N(C)CH2CNCH2* + 9.5 H2(g)", "rev-vdW-DF2": 5.92, "r²SCAN+rVV10": 6.9, "optB88-vdW": 5.95, "RPBE": 8.62, "range": "2.70 eV, 39% of their mean size (0.98 eV without RPBE)", "signs": "agree"}, "in_rev-vdW-DF2": {"bonded": "C to 3 Ni; C to 2 Ni; N to 2 Ni; C to 1 Ni", "bonds_to_the_slab_Å": {"C1–Ni(s)": [1.83, 1.88, 1.9], "C10–Ni(s)": [1.88, 2.0], "N11–Ni(s)": [1.89, 2.03], "C12–Ni(s)": [2.01]}, "own_bonds_Å": {"C1–N2": 1.35, "N2–C3": 1.46, "N2–C7": 1.47, "C7–C10": 1.52, "C10–N11": 1.37, "N11–C12": 1.43}, "bader_charge_e": -0.76, "bader_charges_e": {"C1": 0.1, "N2": -1.09, "C3": 0.34, "C7": 0.34, "C10": 0.21, "N11": -1.09, "C12": 0.21}, "work_function_eV": {"clean": 5.33, "with_it": 3.7}, "d_band_centre_of_the_bonded_atoms_when_clean_eV": -1.46, "moment_of_the_cell_μB": {"clean": 41.45, "with_it": 38.01}, "largest_move_of_a_slab_atom_Å": 0.22, "wavenumbers_cm-1": "41 101 138 149 180 233 248 261 326 360 370 388 404 490 583 606 660 856 880 909 924 1029 1068 1085 1101 1149 1187 1234 1270 1363 1390 1391 1420 1427 1472 2864 2915 2918 2937 2969 3022 3046", "poses_and_their_eV_above_it_on_the_structures_mesh": [["C to 3 Ni; C to 2 Ni; N to 2 Ni; C to 1 Ni", 0.0], ["C to 3 Ni (×2); N to 2 Ni; C to 1 Ni", 0.01], ["C to 3 Ni (×2); N to 2 Ni; C to 1 Ni", 0.02], ["C to 3 Ni; C to 2 Ni; N to 2 Ni; C to 1 Ni", 0.02], ["C to 3 Ni; C to 2 Ni (×2); N to 1 Ni", 0.22]], "structure_Å": "C1 0.00 0.00 1.25; N2 -0.36 -0.38 2.49; C3 -0.02 0.42 3.67; H4 0.44 1.35 3.33; H5 0.69 -0.12 4.31; H6 -0.93 0.64 4.24; C7 -1.04 -1.66 2.73; H8 -1.77 -1.52 3.54; H9 -0.29 -2.41 3.07; C10 -1.76 -2.20 1.50; N11 -2.46 -3.37 1.52; C12 -2.21 -4.68 2.02; H13 -3.07 -5.10 2.56; H14 -1.25 -4.80 2.55; Ni(s) 0.10 -1.27 -0.05; Ni(s) -1.16 0.92 0.07; Ni(s) 1.29 0.89 0.21; Ni(s) -2.42 -1.20 0.05; Ni(s) -1.11 -3.36 0.01; Ni(s) -3.67 -3.35 0.06; Ni(s) -2.36 -5.55 0.21"}, "run_times": ["a search for a fragment's poses with the learned potential PET-MAD (78 atoms): 902 s on 16 vCPUs (Intel Xeon).", "relaxations with a learned potential, and not DFT (78 atoms): 28 s on one shared H100.", "rev-vdW-DF2 relaxation of a slab, 6 runs (64 to 78 atoms): 78 to 702 s each on 16 vCPUs (AMD EPYC, Intel Xeon).", "rev-vdW-DF2 single point on a slab, with a search for lower electronic states, 4 runs (64 to 78 atoms): 145 to 208 s each on 16 vCPUs (AMD EPYC, Intel Xeon).", "r²SCAN+rVV10 single point on a slab, with a search for lower electronic states, 2 runs (64 to 78 atoms): 512 to 550 s each on 16 vCPUs (AMD EPYC, Intel Xeon).", "optB88-vdW single point on a slab, with a search for lower electronic states, 2 runs (64 to 78 atoms): 158 to 201 s each on 16 vCPUs (AMD EPYC).", "RPBE single point on a slab, with a search for lower electronic states, 2 runs (64 to 78 atoms): 255 to 316 s each on 16 vCPUs (Intel Xeon).", "rev-vdW-DF2 force constants of an adsorbate by finite differences in the DFT code, 3 runs (78 atoms): 802 to 1,330 s each on 16 vCPUs (AMD EPYC, Intel Xeon)."]}